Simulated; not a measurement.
{"formula": "GeSi3O8", "space_group": "P3_221", "property": "second-order optical susceptibility", "method": {"name": "r²SCAN perturbation theory to third order, for the electrons at low frequency with the ions held", "program": "The DFT code, with our own scripts for the figures over directions", "known_error": "In our tests on 17 crystals with gaps over 1.5 eV in r²SCAN, a main entry was typically 15% from the one measured with infrared light and at worst 3 times it, in NaNO₂, and small entries were far rougher."}, "notes": ["The response has local fields but no excitons, and keeps r²SCAN's own gap, which is about 5.8 eV on its k-mesh, though a mesh can miss the band edges.", "d is half of χ⁽²⁾, in Voigt's notation with x along a and z along c. Symmetry, and Kleinman's at low frequency, gives the entries that aren't listed, and all change sign in the inverted crystal.", "A powder's d is Kurtz and Perry's root mean square over orientations, which ignores phase matching. The largest d is a size, without its sign.", "Miller's ratio is the powder's d over the cube of the mean linear susceptibility.", "The remaining notes are on the crystal's structure and ground state.", "The gap in r²SCAN is typically 20 to 30% too narrow, by our tests."], "values": {"powder_d_pm_per_V": 0.42, "largest_d_with_pump_and_harmonic_polarised_alike_pm_per_V": 0.6, "light_polarised_for_that_d": "along a", "d_pm_per_V": {"d11": 0.6}, "refractive_indices_for_light_polarised": {"across c": 1.578, "along c": 1.59}, "miller_ratio_pm_per_V": 0.122}, "structure": {"cell": {"a": 9.877, "c": 5.465}, "sites": [["Ge", "3a", 0.2359, 0, "2/3"], ["Si", "3a", 0.7296, 0, "2/3"], ["Si", "6c", 0.232, 0.5026, 0.6811], ["O", "6c", 0.0582, 0.8527, 0.5585], ["O", "6c", 0.0658, 0.3701, 0.5717], ["O", "6c", 0.1408, 0.7072, 0.2306], ["O", "6c", 0.2095, 0.6407, 0.7957]], "relaxed_in": "r²SCAN", "starting_structure": "an ordered model of a disordered alloy, made by putting other elements into a structure from the Materials Project or the Crystallography Open Database and relaxing it with the learned potential PET-OMat"}, "ground_state": {"method": "r²SCAN", "program": "dft", "energy_above_hull_meV_per_atom": 22, "magnetic_order": "none"}, "run_times": {"this_property": ["r²SCAN DFPT Raman tensors and χ⁽²⁾ with their ground state (36 atoms, 12 k-points, 16-point k-mesh for the density and further k-points of its own for the field's response): 93 s on 16 vCPUs (AMD EPYC)."]}}